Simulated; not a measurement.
{"material": "amorphous Al₇₅Ti₂₅ oxide", "nominal_atomic_percent": {"Al": 28.57, "O": 61.9, "Ti": 9.52}, "how_its_cells_were_made": "The learned potential PET-MAD-S 1.6 cooled 6 melts of about 98 atoms (starting temperature 3100 to 3800 K) at 69 to 84 K/ps, with its pressure corrected to DFT's, to 45% of their starting temperature, and then to 300 K in a few ps. VASP, in r²SCAN+rVV10 without spin, then relaxed each glass's atoms and volume at 0 K. Springs kept the hot anions from pairing. So fast a quench leaves more disorder than a real glass has, and the composition may really crystallise or unmix.", "cell": "Number 6 of 6. One cell's values scatter about the glass's.", "atoms_in_the_cell": {"Al": 28, "O": 60, "Ti": 9}, "structure": {"method": "A learned potential's quench, last relaxed in r²SCAN+rVV10 by our DFT code.", "cubic_cell_side_angstrom": 10.102, "positions_angstrom": {"Al": [[4.96, 2.67, 0.47], [3.16, 7.94, 6.46], [9.28, 6.21, 6.48], [5.42, 0.07, 8.69], [6.01, 7.91, 2.2], [7.41, 9.84, 3.68], [1.79, 6.14, 1.62], [9.1, 2.88, 0.59], [8.14, 2.88, 3.65], [2.91, 8.28, 2.89], [3.41, 1.43, 6.51], [6.28, 7.36, 7.33], [5.16, 2.11, 3.77], [1.65, 6.34, 8.6], [2.18, 0.78, 3.91], [2.84, 0.29, 0.69], [1.83, 9.75, 8.05], [6.53, 1.58, 6.23], [6.98, 6.52, 4.25], [1.01, 3.0, 4.7], [1.33, 5.96, 4.13], [6.42, 5.66, 0.08], [4.11, 7.68, 10.05], [9.33, 6.72, 9.73], [6.95, 0.94, 1.35], [4.48, 5.05, 2.42], [8.79, 5.39, 2.45], [2.08, 3.15, 1.66]], "O": [[1.3, 7.44, 3.0], [5.69, 7.24, 0.55], [3.06, 7.41, 1.32], [5.54, 1.88, 2.07], [9.73, 9.25, 2.16], [6.32, 8.73, 8.37], [3.09, 8.38, 4.69], [5.98, 1.28, 9.89], [8.61, 1.18, 0.47], [2.46, 9.98, 2.35], [0.21, 2.59, 7.92], [0.87, 6.39, 0.15], [3.83, 3.38, 6.37], [8.22, 3.58, 9.36], [6.17, 0.48, 4.77], [2.57, 1.47, 8.19], [8.69, 9.42, 4.85], [5.85, 6.21, 2.84], [6.63, 3.24, 7.15], [4.61, 8.8, 2.85], [5.01, 8.01, 6.26], [5.15, 1.03, 7.19], [0.5, 5.19, 2.66], [5.59, 5.46, 5.33], [4.36, 3.48, 9.03], [1.98, 7.92, 7.86], [0.87, 9.79, 4.45], [4.0, 9.47, 9.74], [6.51, 8.25, 4.14], [3.87, 1.05, 4.55], [7.91, 4.82, 4.1], [1.65, 4.52, 5.11], [2.06, 4.6, 8.25], [3.16, 5.92, 3.63], [1.68, 1.66, 5.62], [8.79, 4.48, 6.58], [9.89, 6.35, 8.09], [5.53, 4.38, 0.98], [8.15, 5.89, 0.66], [9.47, 2.47, 4.75], [7.57, 6.71, 6.17], [8.97, 8.42, 9.7], [7.86, 1.29, 2.95], [6.98, 9.36, 1.92], [3.33, 6.09, 6.47], [1.66, 2.37, 3.16], [5.98, 5.82, 8.35], [8.57, 3.62, 2.07], [8.18, 1.31, 6.78], [3.09, 9.74, 6.77], [3.5, 6.35, 9.08], [6.6, 2.81, 4.75], [0.27, 9.96, 7.25], [1.35, 9.98, 9.86], [0.77, 3.03, 0.45], [2.88, 4.69, 1.46], [0.22, 6.85, 5.22], [4.35, 3.7, 3.61], [8.49, 7.04, 3.2], [3.19, 2.04, 0.76]], "Ti": [[1.69, 2.91, 8.83], [8.53, 3.0, 7.71], [6.97, 4.44, 5.83], [9.69, 9.73, 0.47], [9.88, 8.36, 3.78], [3.67, 4.78, 5.17], [9.85, 0.62, 5.8], [4.1, 4.86, 8.04], [4.88, 9.11, 4.73]]}}, "density": {"method": "The volume that VASP's r²SCAN+rVV10 gave after the learned potential's quench.", "known_error": "It was 4% from the measured density (root mean square) in 45 oxide glasses and dense films.", "g_per_cm3": 3.46}, "thermal_conductivity": {"method": "Calculated by the harmonic theory of Allen and Feldman, in r²SCAN+rVV10 without spin, by our plane-wave PAW DFT code. That relaxed the cell's atoms again at its volume, to 0.003 eV/Å, and found its force constants by perturbation theory, at 500 eV and Γ. They were interpolated to 4×4×4 wavevectors, with the long-ranged forces of the Born charges. A mode's diffusivity sums its couplings to the others by the heat flux, and we gave that sum's delta function a Gaussian's standard deviation of 1.5 meV, which is four spacings of the lower half of the modes. The modes have Bose–Einstein statistics, and the structure is frozen at every temperature. Anharmonicity, the long free paths of sound waves, any electrons' heat and a film's interfaces are left out.", "known_error": "It usually reads low, and it failed its check on films. For about 55 bulk oxide glasses at room temperature, it gave a median 0.8 of the measured value, and 0.65 to 1.1 for eight in ten. About a quarter of those were measured as diffusivities, which we multiplied by our own heat capacities. For 19 oxide and nitride films the median was 0.8 too, but that range was 0.5 to 1.6, and it predicted the changes between one laboratory's films no better than assuming none. In–Zn and In–Ga–Zn oxides read 0.45 to 0.75, and no oxide of Hf or Zr could be checked. Other temperatures are nearly unchecked, and the cold values can be much lower still, as Si₃N₄'s was at 100 K.", "at_300_k_w_per_m_k": 1.45, "along_x_y_and_z_at_300_k_w_per_m_k": [1.43, 1.51, 1.4], "by_temperature_w_per_m_k": {"100 K": 0.542, "150 K": 0.871, "200 K": 1.13, "250 K": 1.31, "300 K": 1.45, "400 K": 1.63, "500 K": 1.73, "600 K": 1.79}}, "dielectric_response": {"method": "Perturbation theory in r²SCAN+rVV10 by our DFT code, on a shifted 2×2×2 mesh, with the ions' part from the harmonic modes at Γ. One soft mode can dominate that part in a cell.", "known_error": "These weren't themselves checked against measurements. In 356 oxide cells both constants were a median 2% above those of a method in VASP, whose static constant erred by about 25% against measured oxides. That one was 1.6 to 1.8 times too high for five of nine films with much La or Zr, and only 0.4 to 0.6 of the four highest measured constants, those of Nb₂O₅, SrTa₂O₆, LaLuO₃ and a bismuth borate.", "electronic_dielectric_constant": 3.52, "static_dielectric_constant": 11.9, "mean_born_charges_e": {"Al": 2.95, "O": -2.03, "Ti": 4.35}}, "run_times": ["r²SCAN+rVV10 relaxation, perturbation theory with a field and Allen–Feldman sums in our DFT code (97 atoms): 375 s on 16 vCPUs (AMD EPYC)."]}